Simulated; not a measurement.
{"formula": "LaRh5Ge2", "space_group": "Immm", "property": "electric field gradients and quadrupole couplings", "method": {"name": "r²SCAN", "program": "dft", "known_error": "In our tests on 74 crystals, 83 quadrupole couplings of various elements lay typically 10% from the measured ones, and within 25% four times in five, though small ones can be far off."}, "notes": ["The gradients are for atoms at rest. Vzz is the tensor's principal value of largest size. A coupling is the size of eQVzz/h, for the isotope's tabulated quadrupole moment Q (Stone, IAEA, INDC(NDS)-0833, 2021). A site's number counts its element's sites in the structure's order."], "caution": "Some of these results are doubtful; see the notes after them.", "values": {"sites": {"La": {"Vzz_1e21_V_per_m2": -1.7, "asymmetry": 0.83, "Vzz_axis": "along b (towards a neighbouring Rh)", "isotope": "139La", "quadrupole_coupling_size_MHz": 8.49, "highest_NQR_line_MHz": 1.68}, "Rh1": {"Vzz_1e21_V_per_m2": -6.22, "asymmetry": 0.7}, "Rh2": {"Vzz_1e21_V_per_m2": -3.45, "asymmetry": 0.65}, "Ge": {"Vzz_1e21_V_per_m2": 7.29, "asymmetry": 0.42, "isotope": "73Ge", "quadrupole_coupling_size_MHz": 34.6, "highest_NQR_line_MHz": 5.68}}}, "structure": {"cell": {"a": 3.927, "b": 6.892, "c": 9.913}, "sites": [["La", "2a", 0, 0, 0], ["Rh", "2d", 0.5, 0, 0.5], ["Rh", "8l", 0, 0.1959, 0.3558], ["Ge", "4j", 0.5, 0, 0.261]], "relaxed_in": "r²SCAN", "starting_structure": "a calculated one from the Alexandria database"}, "ground_state": {"method": "r²SCAN", "program": "dft", "energy_above_hull_meV_per_atom": 53, "magnetic_order": "none"}, "notes_on_the_results": {"notes": ["At La, a coarser mesh of k-points changes the gradient by 6%.", "At Rh1, Rh2 and Ge, a coarser mesh of k-points may change the gradient by up to a quarter, or by 0.04 × 10²¹ V/m² where it is small.", "Where the asymmetry is near 1, Vzz's sign and axis say little."]}, "run_times": {"this_property": ["r²SCAN single point with electric field gradients, 2 runs (8 atoms): 16 s (1,536 k-points) and 26 s (3,600 k-points) on 16 vCPUs (AMD EPYC)."]}}